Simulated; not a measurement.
{"formula": "Sr3Ti2RuO9", "space_group": "P-3m1", "property": "a calculation that gave no result", "of": {"calculation": "the electrons' response", "settings": {"functional": "hse06"}}, "method": {"name": "the electrons' response in HSE06, for the crystal as relaxed in r²SCAN", "program": "dft"}, "notes": ["The remaining notes are on the crystal's structure and ground state.", "Without a U, r²SCAN can turn an insulating oxide or halide with moments into a metal.", "r²SCAN can give a metal moments that are too large, or that the real one lacks, and can choose the wrong order."], "caution": "The crystal's structure or ground state is in some doubt; see the notes after the results.", "structure": {"cell": {"a": 5.531, "c": 6.78}, "sites": [["Sr", "1a", 0, 0, 0], ["Sr", "2d", "1/3", "2/3", 0.3327], ["Ti", "2d", "1/3", "2/3", 0.8341], ["Ru", "1b", 0, 0, 0.5], ["O", "3e", 0.5, 0, 0], ["O", "6i", 0.1675, 0.8325, 0.6678]], "relaxed_in": "r²SCAN", "starting_structure": "a calculated one from the Alexandria database"}, "ground_state": {"method": "r²SCAN", "program": "dft", "energy_above_hull_meV_per_atom": 0, "magnetic_order": "ferromagnetic"}, "notes_on_the_results": {"notes": ["The electrons, or their response, did not reach self-consistency.", "The remaining notes are on the crystal's structure and ground state.", "The Ru ions lie on a symmetry axis and, by a rough count from the net moment, may have their d level partly filled. Uniform strains that split it led to no clearly lower state, but no run started from a Jahn–Teller distortion that alternates from ion to ion. So r²SCAN could have missed a gap that needs such a distortion, or an order of the orbitals or charges.", "The ground state's Fermi level lies about 0.7 eV below a gap of about 0.8 eV, with 2 holes between them for every 15 atoms.", "The ground state leaves out spin–orbit coupling, which is strong on Ru, and can change or remove the moments, and with them the order and any gap."]}, "run_times": {"this_calculation": ["HSE06 single point (15 atoms, 4×4×4 k-mesh, spin-polarised): 49 s on 16 vCPUs (AMD EPYC).", "HSE06 DFPT permittivity and Born charges with their ground state, with its SCF unconverged, 2 runs (15 atoms, 4×4×4 k-mesh, spin-polarised): 1.9 to 3.8 h each on 32 vCPUs (AMD EPYC).", "Together these used 183 vCPU-hours."]}}